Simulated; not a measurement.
{"series": "Core levels after a step on α-cristobalite SiO₂(101) with 4.9 single silanols per nm²: first YL₃ binds at O–H and loses L as HL; and in this step O₃ adds across a C–C bond of the grafted group's L", "what_changes": "the ligand L", "about": "These values are gathered from the members' own records, and the series may have further members that aren't given here. A pair of members is compared in the methods that have both. The methods disagree on it if two put it in opposite orders, each by more than any stated margin, and it's otherwise too close to tell if one is within that margin. Signs are counted likewise. A percentage is null where the mean size is within the margin. Agreement between methods doesn't show that they're right.", "quantities": [{"quantity": "Y 3d5/2 binding energy from the clean face's vacuum level, in eV", "methods_and_checks": ["Plane-wave PAW DFT in VASP 6.6.1, as the difference of total energies with and without a core hole, corrected on a surface for the hole's periodic images. Each functional takes the same structure, which r²SCAN+rVV10 in our DFT code relaxed, mostly from a learned potential's proposal. Each element's binding energies are tied to one measured line, so the functionals' agreement on their size shows little, and it's their changes between members that test them. The runs have a frozen core, and on our test molecules r²SCAN's 2p shifts of Al, Si, P and S were on average 6 to 7% larger than all-electron PySCF's, by up to 0.6 eV, and some metals' were off by as large a share or more. A small shift whose initial- and final-state parts nearly cancel can be off by a larger one. A member with unlike atoms of an element gives the sort that its note names. Unless the quantity names an element, that atom can be of another element from one member to the next, as the one that binds comes first. Outside metals each face has its own zero, its vacuum level, so a change of binding energy between faces includes that of their potentials, and spectra wouldn't show it as it stands. Members can differ in their site and coverage, and their own records have the known errors."], "members": [{"member": "Cp", "note": "3d5/2 of Y in C10H10O3Y, bonded to 8 C, and to 2 O of the surface; its sort is unchecked against measurements", "r²SCAN": 162.49, "HSE06": 162.57, "PBEsol": 162.33}, {"member": "MeCp", "note": "3d5/2 of Y in C12H14O3Y, bonded to 9 C, and to 2 O of the surface; its sort is unchecked against measurements", "r²SCAN": 162.3, "HSE06": 162.38, "PBEsol": 162.14}], "agreement": {"margin": 0.1, "all methods": {"on_each_member's_sign": {"agree": 2, "disagree": 0}, "on_each_pair's_order": {"agree": 1, "disagree": 0}}, "HSE06 against r²SCAN": {"on_each_member's_sign": {"agree": 2, "disagree": 0}, "on_each_pair's_order": {"agree": 1, "disagree": 0}, "mean_difference": 0.08, "mean_absolute_difference_as_percent_of_the_mean_size": 0.0, "mean_absolute_difference_in_changes_between_members_as_percent_of_their_mean_size": 0.0}, "PBEsol against r²SCAN": {"on_each_member's_sign": {"agree": 2, "disagree": 0}, "on_each_pair's_order": {"agree": 1, "disagree": 0}, "mean_difference": -0.16, "mean_absolute_difference_as_percent_of_the_mean_size": 0.1, "mean_absolute_difference_in_changes_between_members_as_percent_of_their_mean_size": 0.0}}}, {"quantity": "O 1s binding energy from the clean face's vacuum level, in eV", "methods_and_checks": ["Plane-wave PAW DFT in VASP 6.6.1, as the difference of total energies with and without a core hole, corrected on a surface for the hole's periodic images. Each functional takes the same structure, which r²SCAN+rVV10 in our DFT code relaxed, mostly from a learned potential's proposal. Each element's binding energies are tied to one measured line, so the functionals' agreement on their size shows little, and it's their changes between members that test them. The runs have a frozen core, and on our test molecules r²SCAN's 2p shifts of Al, Si, P and S were on average 6 to 7% larger than all-electron PySCF's, by up to 0.6 eV, and some metals' were off by as large a share or more. A small shift whose initial- and final-state parts nearly cancel can be off by a larger one. A member with unlike atoms of an element gives the sort that its note names. Unless the quantity names an element, that atom can be of another element from one member to the next, as the one that binds comes first. Outside metals each face has its own zero, its vacuum level, so a change of binding energy between faces includes that of their potentials, and spectra wouldn't show it as it stands. Members can differ in their site and coverage, and their own records have the known errors."], "members": [{"member": "Cp", "note": "1s of O in C10H10O3Y, bonded to O and C; its own record has a doubt; its sort is unchecked against measurements. Its energy was slow to settle, probably as electrons drifted into a level that the hole pulls down, so every functional's value may include some or all of that transfer.", "HSE06": 538.94, "PBEsol": 538.84}, {"member": "MeCp", "note": "1s of O in C12H14O3Y, bonded to O and C; its own record has a doubt; its sort is unchecked against measurements. Its energy was slow to settle, probably as electrons drifted into a level that the hole pulls down, so every functional's value may include some or all of that transfer.", "HSE06": 538.84, "PBEsol": 538.73}]}, {"quantity": "C 1s binding energy from the clean face's vacuum level, in eV", "methods_and_checks": ["Plane-wave PAW DFT in VASP 6.6.1, as the difference of total energies with and without a core hole, corrected on a surface for the hole's periodic images. Each functional takes the same structure, which r²SCAN+rVV10 in our DFT code relaxed, mostly from a learned potential's proposal. Each element's binding energies are tied to one measured line, so the functionals' agreement on their size shows little, and it's their changes between members that test them. The runs have a frozen core, and on our test molecules r²SCAN's 2p shifts of Al, Si, P and S were on average 6 to 7% larger than all-electron PySCF's, by up to 0.6 eV, and some metals' were off by as large a share or more. A small shift whose initial- and final-state parts nearly cancel can be off by a larger one. A member with unlike atoms of an element gives the sort that its note names. Unless the quantity names an element, that atom can be of another element from one member to the next, as the one that binds comes first. Outside metals each face has its own zero, its vacuum level, so a change of binding energy between faces includes that of their potentials, and spectra wouldn't show it as it stands. Members can differ in their site and coverage, and their own records have the known errors."], "members": [{"member": "Cp", "note": "1s of C in C10H10O3Y, bonded to H, O and 2 C; its sort is unchecked against measurements", "r²SCAN": 291.7, "HSE06": 291.85, "PBEsol": 291.7}, {"member": "MeCp", "note": "1s of C in C12H14O3Y, bonded to H, O, 2 C and Y; its sort is unchecked against measurements", "r²SCAN": 291.59, "HSE06": 291.73, "PBEsol": 291.59}], "agreement": {"margin": 0.1, "all methods": {"on_each_member's_sign": {"agree": 2, "disagree": 0}, "on_each_pair's_order": {"agree": 1, "disagree": 0}}, "HSE06 against r²SCAN": {"on_each_member's_sign": {"agree": 2, "disagree": 0}, "on_each_pair's_order": {"agree": 1, "disagree": 0}, "mean_difference": 0.145, "mean_absolute_difference_as_percent_of_the_mean_size": 0.0, "mean_absolute_difference_in_changes_between_members_as_percent_of_their_mean_size": 9.1}, "PBEsol against r²SCAN": {"on_each_member's_sign": {"agree": 2, "disagree": 0}, "on_each_pair's_order": {"agree": 1, "disagree": 0}, "mean_difference": 0.0, "mean_absolute_difference_as_percent_of_the_mean_size": 0.0, "mean_absolute_difference_in_changes_between_members_as_percent_of_their_mean_size": 0.0}}}, {"quantity": "shift from the substrate's own line, of a surface atom that the species has changed, in eV", "methods_and_checks": ["Plane-wave PAW DFT in VASP 6.6.1, as the difference of total energies with and without a core hole, corrected on a surface for the hole's periodic images. Each functional takes the same structure, which r²SCAN+rVV10 in our DFT code relaxed, mostly from a learned potential's proposal. Each element's binding energies are tied to one measured line, so the functionals' agreement on their size shows little, and it's their changes between members that test them. The runs have a frozen core, and on our test molecules r²SCAN's 2p shifts of Al, Si, P and S were on average 6 to 7% larger than all-electron PySCF's, by up to 0.6 eV, and some metals' were off by as large a share or more. A small shift whose initial- and final-state parts nearly cancel can be off by a larger one. A member with unlike atoms of an element gives the sort that its note names. Unless the quantity names an element, that atom can be of another element from one member to the next, as the one that binds comes first. Outside metals each face has its own zero, its vacuum level, so a change of binding energy between faces includes that of their potentials, and spectra wouldn't show it as it stands. Members can differ in their site and coverage, and their own records have the known errors."], "members": [{"member": "Cp", "note": "1s of surface O bonded to Si, and to Y of the species; its sort is unchecked against measurements", "r²SCAN": -1.87, "HSE06": -1.9, "PBEsol": -1.79}, {"member": "MeCp", "note": "1s of surface O bonded to Si, and to Y of the species; its sort is unchecked against measurements", "r²SCAN": -2.04, "HSE06": -2.07, "PBEsol": -1.95}], "agreement": {"margin": 0.1, "all methods": {"on_each_member's_sign": {"agree": 2, "disagree": 0}, "on_each_pair's_order": {"agree": 1, "disagree": 0}}, "HSE06 against r²SCAN": {"on_each_member's_sign": {"agree": 2, "disagree": 0}, "on_each_pair's_order": {"agree": 1, "disagree": 0}, "mean_difference": -0.03, "mean_absolute_difference_as_percent_of_the_mean_size": 1.5, "mean_absolute_difference_in_changes_between_members_as_percent_of_their_mean_size": 0.0}, "PBEsol against r²SCAN": {"on_each_member's_sign": {"agree": 2, "disagree": 0}, "on_each_pair's_order": {"agree": 1, "disagree": 0}, "mean_difference": 0.085, "mean_absolute_difference_as_percent_of_the_mean_size": 4.3, "mean_absolute_difference_in_changes_between_members_as_percent_of_their_mean_size": 5.9}}}]}